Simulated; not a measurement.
{"fragment": "cyclo[CCCHCHCHCH]", "formula": "C6H4", "face": "Al₃Ti(110)", "about": "Part of a network of reactions for the thermal atomic layer deposition of Al3Ti on itself. The slab was cut from the crystal at rev-vdW-DF2's lattice (a = 3.833, c = 8.610 Å), and is 8.1 Å thick, with its lowest 57% of atoms held and Al outermost. In rev-vdW-DF2 it had the lowest surface energy of 23 endings of 9 low-index faces that aren't polar, each in its smallest cell, at chemical potentials midway between those of the film's equilibria with its two neighbouring solids. In rev-vdW-DF2's tests of this slab with Cl, CO and an adatom, a finer k-mesh than the energies' moved an energy of adsorption by up to 0.03 eV (1.9%), a wider cell (where the site was the same) by 0.007 eV (0.5%), and more held layers by 0.07 eV (4.5%), where the percentages are of those energies' mean size.", "method": "Plane-wave PAW DFT. rev-vdW-DF2 made the structures and vibrations, from starts that learned potentials proposed, and r²SCAN+rVV10, optB88-vdW and RPBE are single points on those structures. optB88-vdW is close kin to rev-vdW-DF2, so their agreement shows little, and RPBE has no dispersion, so it binds large fragments too weakly. A star marks what is adsorbed. Each fragment is alone in its cell on a clean face, where a film that grows is crowded and rough. Energies are electronic, with no zero-point energy unless they say so. The slab is Al66Ti18, with its lowest 48 atoms held, in a cell of 1.40 nm² by 25 Å, with a dipole correction. Its k-mesh is 2×2 shifted for structures and 3×3 shifted for energies, which are extrapolated from a Gaussian smearing of 0.2 eV. Each energy had a search for lower electronic states. rev-vdW-DF2's also tested for a magnet, and the other methods have spin only where it found one. Free molecules and solids were relaxed in rev-vdW-DF2 too, in cells and meshes of their own, and each method has one cutoff for them and the slab. Atoms count as bonded within 1.22 times the sum of their covalent radii plus 0.1 Å, and hollows of different stacking aren't told apart. Wavenumbers are with the slab held still, so by the reduced mass the stretch of a bond to one of its atoms is too low, by up to about half where that atom is much the lighter.", "search": "The learned potential PET-MAD relaxed 112 starts, which were made by docking it at random sites. It then tried 96 changes to the lowest. Another learned potential relaxed 144 more starts. DFT relaxed 4 of the proposed structures.", "known_errors": ["Against 9 binding energies of H, O and small molecules on Ru, Rh and Ir, derived from measurements, the mean absolute error was 0.33 eV (29% of the mean size) in rev-vdW-DF2, 0.49 (43%) in r²SCAN+rVV10, 0.33 (29%) in optB88-vdW and 0.29 (25%) in RPBE. In rev-vdW-DF2, all of them were too strong. RPBE's error is mostly that of NH₃ and two alkanes, which it binds too weakly or not at all. In rev-vdW-DF2, 7 differences between them of over 0.2 eV (0.61 on average) were 25% off, and 100% had the right sign. So rev-vdW-DF2 missed our pass mark (0.2 eV and 25%, with differences under 50% off and 85% right in sign). Trends between faces are barely tested. No measured case had a halogen, a precursor or a large ligand, or was on Mo or a compound.", "A random 75 early fragments were searched again, about three times as hard and from another seed. In rev-vdW-DF2 that found a state over 0.1 eV lower (3% of a mean formation energy) in 6 of them, by at most 0.8 eV. The larger ones among them had had about 50 to 65 starts on PET-MAD, where later ones have 112."], "first_starts_that_became_something_else_on_PET-MAD": {"cyclo[CCCCHCHCH]* + H*": 1}, "formation_energy_eV": {"reaction": "6 CH4(g) → cyclo[CCCHCHCHCH]* + 10 H2(g)", "rev-vdW-DF2": 6.84, "r²SCAN+rVV10": 7.88, "optB88-vdW": 6.68, "RPBE": 8.48, "range": "1.80 eV, 24% of their mean size (1.20 eV without RPBE)", "signs": "agree"}, "in_rev-vdW-DF2": {"bonded": "C to 1 Al (×2)", "bonds_to_the_slab_Å": {"C1–Al(s)": [1.98], "C2–Al(s)": [1.99]}, "own_bonds_Å": {"C1–C2": 1.42, "C2–C3": 1.43, "C3–C5": 1.39, "C5–C7": 1.41, "C1–C9": 1.43, "C7–C9": 1.39}, "bader_charge_e": -1.6, "bader_charges_e": {"C1": -0.74, "C2": -0.74, "C3": -0.06, "C5": -0.03, "C7": -0.03, "C9": -0.06}, "work_function_eV": {"clean": 4.3, "with_it": 4.12}, "largest_move_of_a_slab_atom_Å": 0.24, "poses_and_their_eV_above_it_on_the_structures_mesh": [["C to 1 Al (×2)", 0.0], ["C to 2 Al and 1 Ti (×2)", 0.18]], "structure_Å": "C1 0.00 0.00 1.32; C2 1.42 0.00 1.32; C3 2.11 -0.86 2.22; H4 3.20 -0.88 2.23; C5 1.41 -1.64 3.14; H6 1.96 -2.26 3.85; C7 0.00 -1.64 3.14; H8 -0.54 -2.26 3.85; C9 -0.69 -0.86 2.22; H10 -1.79 -0.88 2.23; Al(s) -0.81 1.34 0.10; Al(s) 2.23 1.34 0.10"}, "run_times": ["a search for a fragment's poses with the learned potential PET-MAD (94 atoms): 659 s on 16 vCPUs (AMD EPYC).", "relaxations with a learned potential, and not DFT (94 atoms): 54 s on one shared H100.", "rev-vdW-DF2 relaxation of a slab, 5 runs (84 to 94 atoms): 22 to 269 s each on 16 vCPUs (AMD EPYC, Intel Xeon).", "rev-vdW-DF2 single point on a slab, with a search for lower electronic states, 3 runs (84 to 94 atoms): 16 to 272 s each on 16 vCPUs (AMD EPYC).", "r²SCAN+rVV10 single point on a slab, with a search for lower electronic states, 2 runs (84 to 94 atoms): 87 to 110 s each on 16 vCPUs (AMD EPYC).", "optB88-vdW single point on a slab, with a search for lower electronic states, 2 runs (84 to 94 atoms): 23 to 40 s each on 16 vCPUs (AMD EPYC).", "RPBE single point on a slab, with a search for lower electronic states, 2 runs (84 to 94 atoms): 21 to 64 s each on 16 vCPUs (AMD EPYC).", "rev-vdW-DF2 force constants of an adsorbate by finite differences in the DFT code, 2 runs (94 atoms): 381 to 517 s each on 16 vCPUs (AMD EPYC, Intel Xeon)."]}